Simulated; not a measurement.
{"formula": "CaCu2ZnSi", "space_group": "Imm2", "property": "relaxed structure and formation energy", "method": {"name": "r²SCAN", "program": "dft", "known_error": "On alloys and other crystals with few anions or none in our tests, it missed measured formation enthalpies by 0.05 eV per atom and volumes by 1.5% on average. Its competing phases and elements may have used any of our builds. Put on one zero, their energies agreed within 0.13 meV per atom in nine of ten, but about one magnetic run in fifty ended in another state."}, "notes": ["A learned potential took the relaxation's first steps, and DFT finished it. No distortion of lower symmetry was looked for, except any that an order of spins or orbitals brings, so the crystal may be unstable against one.", "The hull is built from a list of measured and predicted phases of these elements, in the same method. Most of those were relaxed by a learned potential and then loosely by DFT, which in a few left the potential's cell as it was.", "In our tests the cohesive energies of 22 transition metals missed by 0.4 eV per atom on average, and a compound carries its elements' errors in proportion.", "The states at the Fermi level are averaged over about 0.1 eV.", "A label such as Cu1 counts that element's sites, in the structure's order.", "The formation energy is relative to fcc Ca, fcc Cu, hcp Zn and diamond Si.", "Our list of phases has no other structure of this formula, so none was compared."], "values": {"formation_energy_eV_per_atom": -0.262, "energy_above_hull_meV_per_atom": 71, "cohesive_energy_eV_per_atom": 3.46, "band_gap_eV": 0.0, "states_at_fermi_level_per_eV_per_atom": 0.37, "unenhanced_sommerfeld_coefficient_mJ_per_K2_per_mol_of_atoms": 0.88, "density_g_per_cm3": 5.16, "volume_Å3_per_atom": 16.77, "magnetic_order": "none", "dimensions_of_bonding": 3, "is_polar": true, "nearest_neighbours_Å": {"Cu–Si": 2.3, "Zn–Si": 2.43, "Ca–Cu": 3.12}, "neighbours": {"Ca": "8 Cu (4 at 3.12, 2 at 3.14 and 2 at 3.28 Å), 4 Si at 3.16 Å and 4 Zn (2 at 3.20 and 2 at 3.22 Å) [1 more Si at 3.72 Å]", "Cu1": "1 Si at 2.30 Å, 2 Zn at 2.46 Å, 2 Cu at 2.52 Å and 4 Ca at 3.12 Å", "Cu2": "2 Si at 2.37 Å, 2 Cu at 2.52 Å, 4 Zn at 2.92 Å and 4 Ca (2 at 3.14 and 2 at 3.28 Å)", "Zn": "2 Si at 2.43 Å, 6 Cu (2 at 2.46 and 4 at 2.92 Å) and 4 Ca (2 at 3.20 and 2 at 3.22 Å)", "Si": "3 Cu (1 at 2.30 and 2 at 2.37 Å), 2 Zn at 2.43 Å and 4 Ca at 3.16 Å [1 more Ca at 3.72 Å]"}, "lowest_mixture_of_other_formulas": [{"formula": "CaCu4Si", "space_group": "Cmmm", "share_of_atoms": 0.3, "formation_energy_eV_per_atom": -0.246, "structure_is_from": "our own calculations"}, {"formula": "CaCu2Zn3", "space_group": "P6/mmm", "share_of_atoms": 0.3, "formation_energy_eV_per_atom": -0.239, "structure_is_from": "Alexandria"}, {"formula": "CaCu2Si2", "space_group": "I4/mmm", "share_of_atoms": 0.25, "formation_energy_eV_per_atom": -0.432, "structure_is_from": "the Materials Project"}, {"formula": "CaZnSi", "space_group": "P6_3/mmc", "share_of_atoms": 0.15, "formation_energy_eV_per_atom": -0.53, "structure_is_from": "the Materials Project"}], "energy_above_that_mixture_meV_per_atom": 71}, "structure": {"cell": {"a": 4.123, "b": 4.133, "c": 9.839}, "sites": [["Ca", "2a", 0, 0, 0], ["Cu", "2a", 0, 0, 0.388], ["Cu", "2b", 0, 0.5, 0.2407], ["Zn", "2b", 0, 0.5, 0.7518], ["Si", "2a", 0, 0, 0.6218]], "relaxed_in": "r²SCAN", "before_relaxation": {"source": "a calculated one from the Alexandria database", "space_group": "Imm2", "cell": {"a": 4.124, "b": 4.142, "c": 10.09}, "sites": [["Ca", "2a", 0, 0, 0], ["Cu", "2a", 0, 0, 0.3908], ["Cu", "2b", 0, 0.5, 0.2397], ["Zn", "2b", 0, 0.5, 0.7524], ["Si", "2a", 0, 0, 0.6199]]}}, "notes_on_the_results": {"notes": ["No lower state came from starting with parallel spins."]}, "run_times": {"relaxation_and_ground_state": ["The learned potential PET-MAD, first guess at the structure, which DFT may not use (5 atoms): 13 s on 4 vCPUs (Intel Xeon).", "r²SCAN single point, 5 runs (5 atoms): from 7 s (432 k-points, light settings) to 16 s (1,125 k-points) on 4 vCPUs (AMD EPYC), summing to 56 s.", "r²SCAN relaxation (5 atoms, 480 k-points, 5 steps): 18 s on 4 vCPUs (AMD EPYC).", "r²SCAN relaxation (5 atoms, 1,125 k-points, 5 steps): 12 s on 16 vCPUs (AMD EPYC).", "r²SCAN single point with band energies (5 atoms, 512 k-points, bands at 408 k-points): 37 s on 4 vCPUs (AMD EPYC).", "Together these used 11 vCPU-minutes."]}}